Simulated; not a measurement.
{"formula": "Rh3BSb", "space_group": "P-1", "property": "plasma frequency and Fermi velocity", "method": {"name": "r²SCAN", "program": "The DFT code and BoltzTraP2 26.3.1", "known_error": "In our tests on 28 metals, its plasma frequencies missed the measured ones by 13% in the median and were mostly too high, most of all in the magnets Fe and FeSn, at 1.7 and 2.6 times the measured."}, "notes": ["BoltzTraP2 interpolated the bands from 2224 irreducible k-points. The sums over the Fermi surface are at 300 K, without spin–orbit coupling. The plasma frequency is Drude's, unscreened. All electrons are taken to have one mean free path λ, which isn't calculated. Correlations that make electrons heavier are left out."], "structure": {"cell": {"a": 3.916, "b": 4.027, "c": 9.15, "alpha": 102.32, "beta": 95.94, "gamma": 90.45}, "sites": [["Rh", "2i", 0.1592, 0.4504, 0.1403], ["Rh", "2i", 0.2224, 0.0789, 0.3883], ["Rh", "2i", 0.3388, 0.0429, 0.8555], ["B", "2i", 0.1515, 0.8883, 0.0523], ["Sb", "2i", 0.2839, 0.4509, 0.6535]], "relaxed_in": "r²SCAN", "starting_structure": "a calculated one from the Alexandria database"}, "values": {"plasma_frequency_eV": 2.82, "rms_fermi_velocity_1e5_m_per_s": 3.7, "resistivity_times_mean_free_path_1e-16_ohm_m2": 24.5, "lowest_plasma_frequency_eV": 2.02, "highest_plasma_frequency_eV": 3.53, "resistivity_times_mean_free_path_along_best_axis_1e-16_ohm_m2": 16.2, "resistivity_times_mean_free_path_along_worst_axis_1e-16_ohm_m2": 40.9}, "ground_state": {"method": "r²SCAN", "program": "dft", "energy_above_hull_meV_per_atom": 4, "magnetic_order": "none"}, "notes_on_the_results": {"notes": ["The plasma frequency is 3.53 eV at 23° from [1−10], 2.70 at 17° from [101] and 2.02 at 25° from [110], with a root mean square of 2.82. On their own k-mesh, these sums have 0.31 states per eV and atom at the Fermi level.", "The resistivity times λ is 16.2 × 10⁻¹⁶ Ω m² at 15° from [1−10], 27.6 at 14° from [111] and 40.9 at 21° from [11−1], with a harmonic mean of 24.5."]}, "run_times": {"this_property": ["r²SCAN single point with band energies, 6 runs (10 atoms, 360 k-points): from 14 s (bands at 290 k-points) to 27 s (bands at 1,112 k-points) on 16 vCPUs (AMD EPYC), summing to 2.1 min.", "BoltzTraP2, band interpolation and Boltzmann transport, 3 runs (10 atoms, 6 bands): from 3 s (290 irreducible k-points) to 24 s (2,224 irreducible k-points) on 4 vCPUs (AMD EPYC), summing to 32 s.", "Together these used 35 vCPU-minutes."]}}